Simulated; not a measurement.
{"formula": "CuHgUI6", "space_group": "C2", "property": "Bader charges", "method": {"name": "r²SCAN+rVV10, with Bader's analysis of the density", "program": "our DFT code", "known_error": "In our tests on over 100 crystals, our DFT code's and VASP's mean charges of an element differed by 0.01 e in the median, and by about 0.3 e at most, in perchlorates, where our DFT code's match a calculation with all the electrons."}, "notes": ["Sites are numbered by element in the order of the structure's list, and are given only where an element's atoms differ by 0.05 e or more.", "A Bader charge is not an oxidation state: in a salt it's usually smaller, and in an alloy it also counts how the atoms share the space.", "Our own script averages the atoms' charges, and gives any maximum of the density on a bond between two like atoms of a non-metal or metalloid to those atoms.", "Electrons between the atoms, as in an electride, count as an atom's unless the density has a maximum there.", "The values leave out spin–orbit coupling.", "The remaining notes are on the crystal's structure and ground state.", "r²SCAN binds monovalent Cu in halides too weakly against divalent Cu and the metal, by 0.3 to 0.5 eV for each Cu atom in our tests against measurement. So it makes the real CuCl, CuBr and CuI unstable, and halides with less Cu too stable.", "A partly filled 5f shell has several states in r²SCAN, and a calculation can end in one that is up to 0.1 eV per atom above the lowest, with another gap and another ranking of the magnetic orders.", "The ground state's moments on uranium are the spins alone, without the orbital moments that spin–orbit coupling brings. The real moments on uranium, and their order, may be quite different, or they may vanish.", "r²SCAN puts the filled 5f levels of uranium too high and the empty ones too low, which can close a gap.", "Without a U, r²SCAN+rVV10 can turn an insulating oxide or halide with moments into a metal.", "r²SCAN+rVV10 can give a metal moments that are too large, or that the real one lacks, and can choose the wrong order."], "caution": "The crystal's structure or ground state is in some doubt; see the notes after the results.", "structure": {"cell": {"a": 7.173, "b": 13.432, "c": 7.007, "beta": 88.08}, "sites": [["Cu", "2a", 0, 0, 0], ["Hg", "2b", 0, 0.2756, 0.5], ["U", "2a", 0, 0.5831, 0], ["I", "4c", 0.183, 0.0783, 0.7205], ["I", "4c", 0.172, 0.749, 0.7471], ["I", "4c", 0.22, 0.4202, 0.7828]], "relaxed_in": "r²SCAN+rVV10", "starting_structure": "a calculated one from the Alexandria database"}, "values": {"mean_charges_e": {"Cu": 0.42, "Hg": 0.4, "U": 1.89, "I": -0.45}, "charges_of_unlike_sites_e": {"I1": -0.46, "I2": -0.41, "I3": -0.48}, "mean_basin_volumes_Å3": {"Cu": 16.3, "Hg": 27.2, "U": 22.9, "I": 45.0}}, "ground_state": {"method": "r²SCAN+rVV10", "program": "our DFT code", "energy_above_hull_meV_per_atom": 96, "magnetic_order": "antiferromagnetic"}, "notes_on_the_results": {"notes": ["The remaining notes are on the crystal's structure and ground state.", "The crystal's relaxation moved far from the starting structure.", "The crystal's strongest bonds, judged by their lengths, formed chains before its relaxation, and now form a three-dimensional network.", "Spin–orbit coupling takes the ground state's density of states at the Fermi level from 0.17 to 0.25 per eV per atom."]}, "run_times": {"this_property": ["Our DFT code, r²SCAN+rVV10 single point with Bader charges (18 atoms, 144 k-points, spin-polarised): 7.7 min on 16 vCPUs (AMD EPYC)."]}}